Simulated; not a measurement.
{"formula": "BaMo3O10", "space_group": "P2_1/c", "property": "vacancy", "of": {"defect": "Mo vacancy", "site": ["Mo", "4e", 0.2817, 0.1371, 0.6002], "charge": 0}, "method": {"name": "r²SCAN supercell, relaxed in a fixed cell", "program": "dft", "known_error": "In 25 pure metals the vacancy's energy was 0.3 eV from the measured one on average and up to 1.1 eV off, and five vacancies other than O's in compounds with a gap were 0.2 to 1.1 eV too low; no alloy or metallic compound was checked, and of magnetic compounds only two oxides, whose O vacancies were 0.3 and 0.9 eV too high."}, "notes": ["It is in a supercell of 112 atoms that repeats every 10.4 Å.", "In the compound the chemical potential of Mo is at most its element's, and wherever it is lower, the vacancy costs less by as much.", "Only the neutral defect was calculated, though in a crystal with a gap a charged one may cost less.", "An element's sites are numbered in the order in which the structure lists them.", "The remaining notes are on the crystal's structure and ground state.", "The gap in r²SCAN is typically 20 to 30% too narrow, by our tests."], "caution": "Some of these results are doubtful; see the notes after them.", "values": {"formation_energy_with_its_atom_put_in_its_element_eV": 11.05, "the_same_with_no_atom_moved_eV": 17.79, "element_as": "bcc Mo (space group Im-3m)", "change_of_net_moment_muB": 2.0}, "structure": {"cell": {"a": 7.063, "b": 7.571, "c": 15.136, "beta": 106.34}, "sites": [["Ba", "4e", 0.1779, 0.1276, 0.3165], ["Mo", "4e", 0.2817, 0.1371, 0.6002], ["Mo", "4e", 0.3296, 0.6474, 0.6348], ["Mo", "4e", 0.3479, 0.6276, 0.4148], ["O", "4e", 0.1068, 0.1468, 0.6607], ["O", "4e", 0.111, 0.6113, 0.6617], ["O", "4e", 0.1464, 0.1297, 0.4877], ["O", "4e", 0.189, 0.6153, 0.3066], ["O", "4e", 0.1961, 0.636, 0.4909], ["O", "4e", 0.3439, 0.6127, 0.1195], ["O", "4e", 0.3663, 0.1205, 0.1149], ["O", "4e", 0.4318, 0.1128, 0.929], ["O", "4e", 0.4332, 0.6394, 0.9157], ["O", "4e", 0.4953, 0.135, 0.7577]], "relaxed_in": "r²SCAN", "starting_structure": "a calculated one from the Materials Project"}, "ground_state": {"method": "r²SCAN", "program": "dft", "energy_above_hull_meV_per_atom": 6, "magnetic_order": "none"}, "notes_on_the_results": {"notes": ["Those differ slightly, which adds to the error of any difference between the runs, and can by itself fail a check.", "Of the sites that DFT relaxed, the cheapest is Mo1.", "Relaxing moves the nearest atoms: 4 O by between 0.41 Å inwards and 0.15 Å outwards. That counts only the distance from the site, and the whole move is up to 1.25 Å. The distances that shorten by 0.4 Å or more, to under 3.6 Å, are 1 O–O from 2.71 to 1.20 Å, 1 Ba–O from 3.46 to 2.83 Å, 1 Ba–O from 3.24 to 2.83 Å, 1 O–O from 2.43 to 1.46 Å, 1 O–O from 3.09 to 2.69 Å, 2 O–O from 3.76 to 2.97 Å and 2 more, which may include new bonds. One further O atom moves by 1.1 Å.", "The crystal's gap in r²SCAN is 2.75 eV, and the vacancy leaves 2.0 electrons in it, about 1.2 eV above the valence band. Further filled levels lie up to about 0.2 eV above the valence band.", "A learned potential (PET-OMat) gave DFT its first guesses. It also pushed the atoms around this vacancy to look for other minima, and found four low ones. One of those led DFT to the form that counts. Such a search can miss a still lower one. 30 further starting structures for DFT, on three of the sites, had a new bond or two between the vacancy's anions, or one anion moved into the empty site. Those gave no clearly lower form. Also relaxed: another Mo1 from a pushed guess, at the same energy (its largest move is O's 1.25 Å, its shortest new contact is O–O at 1.20 Å and its highest filled level lies about 1.2 eV above the valence band); Mo2 from a pushed guess, 0.04 eV higher (its largest move is O's 0.95 Å, its shortest new contact is O–O at 1.21 Å and its highest filled level lies about 0.3 eV above the valence band); another Mo2 from a pushed guess, 0.03 eV higher (its largest move is O's 1.00 Å, its shortest new contact is O–O at 1.21 Å and its highest filled level lies about 0.3 eV above the valence band); Mo3 from a pushed guess, 0.13 eV higher; another Mo2 from another pushed guess, 0.14 eV higher; Mo2 from another pushed guess, 0.14 eV higher; Mo2 from another pushed guess, 0.16 eV higher; another Mo2 from another pushed guess, 0.16 eV higher; Mo1 from the undistorted crystal, 0.20 eV higher; another Mo1 from the undistorted crystal, 0.20 eV higher; Mo3 from another pushed guess, 0.36 eV higher; Mo1 from another pushed guess, 0.37 eV higher; and 28 more. A further site was relaxed only with that potential, which can't rule out another Mo3.", "The remaining notes are on the crystal's structure and ground state.", "The crystal's relaxation began in space group P2_1 with 56 atoms in the primitive cell, and ended within 0.03 Å of the higher symmetry of space group P2_1/c."]}, "run_times": {"this_property": ["The learned potential PET-OMat, relaxations of a supercell with a vacancy (111 atoms, 6 defect positions): 22 min on 16 vCPUs (AMD EPYC).", "r²SCAN relaxation in a fixed cell, 89 runs (4 k-points): from 62 s (112 atoms, 10 steps) to 3.9 min (111 atoms, 30 steps) on 16 vCPUs (AMD EPYC), summing to 3.3 h.", "r²SCAN single point, 138 runs: from 22 s (56 atoms, 24 k-points) to 3.0 min (111 atoms, 4 k-points, spin-polarised) on 16 vCPUs (AMD EPYC), summing to 2.4 h.", "r²SCAN single point (56 atoms, 8 k-points): 24 s on 4 vCPUs (AMD EPYC).", "r²SCAN single point, 18 runs (111 atoms, 4 k-points, spin-polarised): 93 s to 7.0 min each on 16 vCPUs (AMD EPYC), summing to 52 min.", "r²SCAN single point (111 atoms, 4 k-points, spin-polarised): 15 min on 32 vCPUs (AMD EPYC).", "Together these used 119 vCPU-hours.", "Its runs, timed or not, include those on the perfect crystal, but not any shared ones behind its element's energy."]}}